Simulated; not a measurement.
{"step": "WO(OH)* + H* → WO* + H2O*", "face": "tetragonal WSi₂(112)", "about": "Part of a network of reactions for the thermal atomic layer deposition of WSi2 on itself. The slab was cut from the crystal at rev-vdW-DF2's lattice (a = 3.226, c = 7.858 Å), and is 8.4 Å thick, with its lowest 57% of atoms held and Si outermost. In rev-vdW-DF2 it had the lowest surface energy of 19 endings of 9 low-index faces that aren't polar, each in its smallest cell, at chemical potentials midway between those of the film's equilibria with its two neighbouring solids. In rev-vdW-DF2's tests of this slab with Cl, CO and an adatom, a finer k-mesh than the energies' moved an energy of adsorption by up to 0.005 eV (0.3%), a wider cell (where the site was the same) by 0.04 eV (2.4%), and more held layers by 0.09 eV (5.5%), where the percentages are of those energies' mean size. Its outer atoms shift off their symmetric places, in patterns that lie within 0.02 eV a cell of one another. The film is taken to be this form of the crystal, though it may grow in another, or be amorphous.", "method": "Plane-wave PAW DFT in our DFT code. rev-vdW-DF2 made the structures and vibrations, from starts that learned potentials proposed, and r²SCAN+rVV10, optB88-vdW and RPBE are single points on those structures. optB88-vdW is close kin to rev-vdW-DF2, so their agreement shows little, and RPBE has no dispersion, so it binds large fragments too weakly. A star marks what is adsorbed. Each fragment is alone in its cell on a clean face, where a film that grows is crowded and rough. Energies are electronic, with no zero-point energy unless they say so. The slab is W24Si60, with its lowest 48 atoms held, in a cell of 1.24 nm² by 25 Å, with a dipole correction. Its k-mesh is 2×2 shifted for structures and 3×3 for energies, which are extrapolated from a Gaussian smearing of 0.2 eV. Each energy had a search for lower electronic states. rev-vdW-DF2's also tested for a magnet, and the other methods have spin only where it found one. Wavenumbers are with the slab held still, so by the reduced mass the stretch of a bond to one of its atoms is too low, by up to about half where that atom is much the lighter. Reactants and products are each at their lowest found, and apart, from runs that aren't among those timed here. Atoms count as bonded within 1.22 times the sum of their covalent radii plus 0.1 Å, and hollows of different stacking aren't told apart.", "search": "The learned potential PET-MAD began 36 scans and 80 guesses with the bonds half made, and refined the lowest, which it also tried at 24 other places. Another learned potential climbed from 32 copies of the lowest tops. DFT tried 2 of the lowest paths, and a lower one may exist. Moves between sites and conformers are taken to be faster than the step. One calculator jumped between all these structures, which is the likely cause of any warning on its trajectory's energy.", "known_errors": ["Against 15 barriers of small molecules on Ru, Rh, Ir and NiAl, derived from measurements (three are those of functionals that match molecular beams, one of them RPBE), the mean absolute error was 0.41 eV (46% of the mean size) in rev-vdW-DF2, 0.50 (55%) in r²SCAN+rVV10, 0.35 (39%) in optB88-vdW and 0.16 (18%) in RPBE. On average rev-vdW-DF2 put the 7 from the gas 0.56 eV (77%) too low, the 5 splittings on the surface 0.29 eV (31%) too low and the 3 recombinations 0.28 eV (22%) too high. In rev-vdW-DF2, 29 differences between them of over 0.2 eV (0.87 on average) were 58% off, and 86% had the right sign. So rev-vdW-DF2 missed our pass mark (0.2 eV and 25%, with differences under 50% off and 85% right in sign). RPBE met it. Trends between faces are barely tested. No measured case had a halogen, a precursor or a large ligand, or was on Mo or a silicide.", "In all 26 whole reactions that were checked against tabulated enthalpies (of metal halides, carbonyls and RuO₄), all four methods put the way from the gaseous precursor to the film too far uphill, by a mean 1.6 to 1.9 eV a molecule (47% to 57% of the mean size). Their spread doesn't show this error, and how it's shared among the steps is unknown.", "A random 162 steps were searched again on PET-MAD alone, about three times as hard and from another seed. In rev-vdW-DF2 its top was over 0.1 eV lower (about 14% of a typical barrier) in 24, and that much higher in 11. Only 10 of the lower ones were converged saddles that lead to the products, and those were at most 0.5 eV lower.", "As a test of the program alone, VASP made r²SCAN+rVV10 single points on the same structures for 1099 steps of smaller fragments without spin. Its barriers differed from our DFT code's by a mean 0.004 eV (0.6% of their mean size), and by at most 0.03."], "outcome": "The top is a saddle that was converged on DFT's forces, with a negative curvature along its mode. DFT relaxations from its two sides gave the structures before and after it. Those could stop at 0.05 eV/Å, so either may be a shelf and no true minimum. It's the highest point of a path of several stages, not all of which DFT followed.", "top_above_the_reactants_eV": {"rev-vdW-DF2": 1.77, "r²SCAN+rVV10": 1.94, "optB88-vdW": 1.88, "RPBE": 1.92, "range": "0.17 eV, 9% of their mean size (0.17 eV without RPBE)"}, "reaction_energy_eV": {"rev-vdW-DF2": 1.26, "r²SCAN+rVV10": 1.44, "optB88-vdW": 1.36, "RPBE": 1.06, "range": "0.38 eV, 30% of their mean size (0.18 eV without RPBE)", "signs": "agree"}, "rates": {"about": "By transition-state theory, at kT/h over the highest in free energy of the top and the two sides, with no tunnelling, diffusion or count of equivalent paths. Where two fragments meet, a constant is per site, and is to be multiplied by both coverages. The adsorbate's atoms vibrate harmonically on a rigid slab, with imaginary modes and those under 50 cm⁻¹ raised to that, which understates the entropy of what is loosely bound.", "°C": [200, 300, 400], "forward": {"rev-vdW-DF2_zero_point_change_to_the_top_eV": -0.06, "rev-vdW-DF2_prefactor_over_the_top_at_300_°C_per_s": "1.8e+12", "log10_rate_constant_per_s": {"rev-vdW-DF2": [-6.0, -2.8, -0.6], "r²SCAN+rVV10": [-7.8, -4.3, -1.8], "optB88-vdW": [-7.2, -3.8, -1.4], "RPBE": [-7.6, -4.1, -1.7], "range": [1.8, 1.5, 1.2], "range_without_RPBE": [1.8, 1.5, 1.2]}}, "backward": {"rev-vdW-DF2_zero_point_change_to_the_top_eV": -0.17, "rev-vdW-DF2_prefactor_over_the_top_at_300_°C_per_s": "1.9e+11", "log10_rate_constant_per_s": {"rev-vdW-DF2": [7.7, 8.3, 8.7], "r²SCAN+rVV10": [7.8, 8.4, 8.8], "optB88-vdW": [7.5, 8.1, 8.6], "RPBE": [3.9, 5.2, 6.1], "range": [3.9, 3.2, 2.7], "range_without_RPBE": [0.3, 0.3, 0.2]}}}, "in_rev-vdW-DF2": {"apart": {"WO(OH)*": "W to 5 Si and 2 W; O to 1 Si", "H*": "H to 1 Si", "WO*": "W to 5 Si and 2 W", "H2O*": "O to 1 Si"}, "along_the_path": {"before": {"eV_against_the_top_on_the_structures_mesh": -1.06, "parting_W1–O2_Å": 1.89, "forming_O2–H5_Å": 2.85, "bonded": "W to 5 Si and 2 W; O to 1 Si; H to 1 W"}, "top": {"eV_against_the_top_on_the_structures_mesh": 0.0, "parting_W1–O2_Å": 2.09, "forming_O2–H5_Å": 1.33, "bonded": "W to 5 Si and 2 W; O to 1 Si; H to 1 W"}, "after": {"eV_against_the_top_on_the_structures_mesh": -0.76, "parting_W1–O2_Å": 2.24, "forming_O2–H5_Å": 0.97, "bonded": "W to 5 Si and 2 W; O to 1 Si"}}, "at_the_top": {"bonds_to_the_slab_Å": {"W1–Si(s)": [2.53, 2.55, 2.57, 2.65, 2.83], "W1–W(s)": [3.19, 3.24], "O4–Si(s)": [1.71], "H5–W(s)": [2.12]}, "own_bonds_Å": {"W1–O2": 2.09, "O2–H3": 0.98, "W1–O4": 1.92}, "bader_charge_e": -0.74, "bader_charges_e": {"W1": 0.94, "O2": -1.08, "H3": 0.54, "O4": -1.33, "H5": 0.18}, "work_function_eV": {"clean": 4.63, "with_it": 4.45}, "d_band_centre_of_the_bonded_atoms_when_clean_eV": -0.31, "largest_move_of_a_slab_atom_Å": 0.17, "wavenumbers_cm-1": "1375i 99 126 154 180 213 233 471 489 507 580 760 837 1032 3548", "structure_Å": "W1 0.00 0.00 0.75; O2 -0.37 1.59 2.06; H3 0.44 2.08 2.31; O4 0.61 -1.68 1.47; H5 -0.77 2.24 0.96; Si(s) -0.04 0.02 -1.80; W(s) -0.83 2.49 -1.14; W(s) 2.40 -0.75 -1.21; Si(s) 1.59 1.60 -0.39; Si(s) -1.66 -1.63 -0.51; Si(s) -2.33 0.78 0.00; Si(s) 1.07 -2.53 0.06"}}, "run_times": ["a search for a fragment's poses with the learned potential PET-MAD (88 atoms): 632 s on 16 vCPUs (AMD EPYC).", "a search for a step's saddles with the learned potential PET-MAD (89 atoms): 4,336 s on 16 vCPUs (AMD EPYC).", "rev-vdW-DF2 search for a saddle and its ends in our DFT code, with the learned potential PET-MAD choosing the steps, 2 runs (89 atoms): 1,105 to 1,282 s each on 16 vCPUs (AMD EPYC).", "rev-vdW-DF2 relaxation of a slab in our DFT code (84 atoms): 26 s on 16 vCPUs (AMD EPYC).", "rev-vdW-DF2 single point on a slab in our DFT code, with a search for lower electronic states, 3 runs (84 to 89 atoms): 16 to 291 s each on 16 vCPUs (AMD EPYC).", "r²SCAN+rVV10 single point on a slab in our DFT code, with a search for lower electronic states, 2 runs (84 to 89 atoms): 82 to 147 s each on 16 vCPUs (AMD EPYC).", "optB88-vdW single point on a slab in our DFT code, with a search for lower electronic states, 2 runs (84 to 89 atoms): 29 to 58 s each on 16 vCPUs (AMD EPYC).", "RPBE single point on a slab in our DFT code, with a search for lower electronic states, 2 runs (84 to 89 atoms): 19 to 44 s each on 16 vCPUs (AMD EPYC).", "searches for saddles and their ends with a learned potential, and not DFT (89 atoms): 31 s on one shared H100.", "rev-vdW-DF2 force constants of an adsorbate by finite differences in our DFT code (89 atoms): 443 s on 16 vCPUs (AMD EPYC)."]}